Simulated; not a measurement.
{"formula": "Zr3Rh2Ag", "space_group": "P4/mmm", "property": "plasma frequency and Fermi velocity", "method": {"name": "r²SCAN", "program": "The DFT code and BoltzTraP2 26.3.1", "known_error": "In our tests on 28 metals, its plasma frequencies missed the measured ones by 13% in the median and were mostly too high, most of all in the magnets Fe and FeSn, at 1.7 and 2.6 times the measured."}, "notes": ["BoltzTraP2 interpolated the bands from 1125 irreducible k-points. The sums over the Fermi surface are at 300 K, without spin–orbit coupling. The plasma frequency is Drude's, unscreened. All electrons are taken to have one mean free path λ, which isn't calculated. Correlations that make electrons heavier are left out."], "structure": {"cell": {"a": 3.31, "c": 10.125}, "sites": [["Zr", "1a", 0, 0, 0], ["Zr", "2g", 0, 0, 0.3165], ["Rh", "2h", 0.5, 0.5, 0.1591], ["Ag", "1d", 0.5, 0.5, 0.5]], "relaxed_in": "r²SCAN", "starting_structure": "a calculated one from the Alexandria database"}, "values": {"plasma_frequency_eV": 4.89, "rms_fermi_velocity_1e5_m_per_s": 4.39, "resistivity_times_mean_free_path_1e-16_ohm_m2": 9.6, "lowest_plasma_frequency_eV": 2.92, "highest_plasma_frequency_eV": 5.62, "resistivity_times_mean_free_path_along_best_axis_1e-16_ohm_m2": 7.33, "resistivity_times_mean_free_path_along_worst_axis_1e-16_ohm_m2": 25.2}, "ground_state": {"method": "r²SCAN", "program": "dft", "energy_above_hull_meV_per_atom": 97, "magnetic_order": "none"}, "notes_on_the_results": {"notes": ["The plasma frequency is 5.62 eV in the ab plane and 2.92 along c, with a root mean square of 4.89. On their own k-mesh, these sums have 0.88 states per eV and atom at the Fermi level.", "The resistivity times λ is 7.33 × 10⁻¹⁶ Ω m² in the ab plane and 25.2 along c, with a harmonic mean of 9.60."]}, "run_times": {"this_property": ["r²SCAN single point with band energies, 5 runs (6 atoms, 392 k-points): from 13 s (bands at 84 k-points) to 27 s (bands at 320 k-points) on 4 vCPUs (AMD EPYC), summing to 1.8 min.", "r²SCAN single point with band energies, 2 runs (6 atoms, 392 k-points): 10 s (bands at 459 k-points) and 17 s (bands at 1,125 k-points) on 16 vCPUs (AMD EPYC).", "BoltzTraP2, band interpolation and Boltzmann transport, 4 runs (6 atoms, 6 bands): from 4 s (84 irreducible k-points) to 13 s (1,125 irreducible k-points) on 4 vCPUs (AMD EPYC), summing to 28 s.", "Together these used 16 vCPU-minutes."]}}